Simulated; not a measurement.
{"formula": "Sr2Pt3O9", "space_group": "I23", "property": "lattice thermal conductivity", "of": {"temperature_K": 600}, "method": {"name": "the phonons' Boltzmann equation with three-phonon, four-phonon and isotope scattering but none by electrons or spins, and wave-like tunnelling between branches, on forces from r²SCAN", "program": "The DFT code, phono3py 4.13 and FourPhonon 1.3, with our own scripts for the force constants", "known_error": "In our test on six metals, against the lattice's part in published calculations that have the electrons' scattering, three came within 15% and three were about 2 to 4 times too high, and four carbides and nitrides that we checked for their high values were 4 to 9 times too high."}, "notes": ["The crystal is taken as perfectly ordered, and any mixing of its elements on one kind of site, as in a solid solution, would usually lower the conductivity, and greatly if their masses differ widely.", "The conductivity is a mean over directions, for the perfect lattice as it is at 0 K, whether or not that survives to this temperature.", "The force constants were fitted to the forces in 48 randomly displaced supercells, without the long-range forces of Born charges, which need a gap.", "The forces are those of the ferromagnetic state that was calculated, at 0 K. Heat that the spins carry is left out, and so is their scattering of phonons. That scattering would lower the lattice's part, above all where the spins are disordered.", "In r²SCAN the crystal has no gap, or one of under 0.1 eV. Heat that electrons carry, which is most of a good metal's, is left out, and so is their scattering of phonons. In our test, InAs, InSb and black phosphorus, whose calculated gaps are under 0.1 eV, came within 13% of their measured conductivities. Cu, TiC and θ-TaN came within 15% of the lattice's part in published calculations that have that scattering, but W was 4 times as high. Al was about 2 to 3.5 times as high as published even without it. TiN, HfN, TaC and NbC, which were checked for their high values, were 4 to 9 times as high as published lattice parts.", "The strongest bonds set the cubic forces' share, which says little of a loosely held atom.", "The carriers' medians are weighted by the heat that each mode carries, and that of the free path needn't be the product of the other two. These medians follow whichever modes still carry the heat, so more scattering can raise them.", "Branches are counted from the lowest at each wavevector.", "The phonons' mesh has 125 wavevectors, and a listed mode's share of the heat is that of all its equivalent wavevectors together. The modes nearest Γ also stand for the longer waves that the mesh misses, so their shares, and those of the lowest frequencies, depend on the mesh.", "Tunnelling between branches is in the conductivity, and is left out of the shares of the heat and of the medians.", "An element's sites are numbered in the order in which the structure lists them.", "The heat capacity and the diffusivity too are the vibrations' alone.", "The supercells' electrons are smeared by 0.2 eV, which weakens any anomaly that comes from the Fermi surface.", "Wavevectors q are in the reciprocal axes of the conventional cell.", "The values leave out spin–orbit coupling.", "The remaining notes are on the crystal's structure and ground state.", "Without a U, r²SCAN can turn an insulating oxide or halide with moments into a metal.", "r²SCAN can give a metal moments that are too large, or that the real one lacks, and can choose the wrong order."], "caution": "Some of these results are doubtful; see the notes after them.", "values": {"conductivity_W_per_m_K": 2.6, "isotopically_pure_conductivity_W_per_m_K": 2.6, "conductivity_in_100_nm_grains_W_per_m_K": 2.0, "frequency_below_which_heat_is_carried_in_100_nm_grains_cm-1": {"50%": 46, "90%": 149}, "percent_of_heat_by_the_lowest_three_branches_in_100_nm_grains": 70, "lattice_thermal_diffusivity_mm2_per_s": 0.96, "isochoric_heat_capacity_MJ_per_m3_K": 2.68, "heat_carriers": {"median_free_path_nm": 25, "median_speed_km_per_s": 2.4, "median_lifetime_ps": 9.6, "percent_of_heat_capacity_that_carries_half_the_heat": 0.74}, "frequency_below_which_heat_is_carried_cm-1": {"50%": 42, "90%": 118}, "percent_of_heat_by_frequency_cm-1": {"0 to 25": 9, "25 to 50": 54, "50 to 75": 16, "75 to 100": 6, "100 to 125": 5, "125 to 150": 2, "150 to 175": 2, "175 to 200": 0, "200 to 225": 1, "over 225": 5}, "percent_of_heat_by_branch": {"1": 26, "2": 35, "3": 16, "4": 1, "5": 1, "6": 3, "7 to 84": 19}, "modes_that_carry_the_most_heat": [{"branch": 2, "at": "q = (1/5, 1/5, 0)", "equivalent_wavevectors": 12, "frequency_cm-1": 31, "speed_km_per_s": 2.9, "lifetime_ps": 27, "percent_of_heat": 17.4}, {"branch": 3, "at": "q = (1/5, 1/5, 0)", "equivalent_wavevectors": 12, "frequency_cm-1": 40, "speed_km_per_s": 3.4, "lifetime_ps": 14, "percent_of_heat": 13.0}, {"branch": 1, "at": "q = (1/5, 1/5, 0)", "equivalent_wavevectors": 12, "frequency_cm-1": 22, "speed_km_per_s": 2.1, "lifetime_ps": 26, "percent_of_heat": 9.2}, {"branch": 1, "at": "q = (2/5, 1/5, 1/5)", "equivalent_wavevectors": 24, "frequency_cm-1": 43, "speed_km_per_s": 2.5, "lifetime_ps": 10, "percent_of_heat": 7.9}, {"branch": 2, "at": "q = (2/5, 1/5, 1/5)", "equivalent_wavevectors": 24, "frequency_cm-1": 46, "speed_km_per_s": 2.6, "lifetime_ps": 9.1, "percent_of_heat": 7.3}, {"branch": 2, "at": "q = (2/5, 0, 0)", "equivalent_wavevectors": 6, "frequency_cm-1": 32, "speed_km_per_s": 2.3, "lifetime_ps": 18, "percent_of_heat": 3.3}, {"branch": 1, "at": "q = (3/5, 2/5, 1/5)", "equivalent_wavevectors": 24, "frequency_cm-1": 57, "speed_km_per_s": 2.3, "lifetime_ps": 6.0, "percent_of_heat": 3.1}, {"branch": 2, "at": "q = (3/5, 0, 1/5)", "equivalent_wavevectors": 12, "frequency_cm-1": 56, "speed_km_per_s": 2.4, "lifetime_ps": 9.1, "percent_of_heat": 2.8}], "heat_capacity_weighted_anharmonic_linewidth_percent_of_frequency": 2.4, "cubic_forces_at_classical_thermal_displacements_percent_of_harmonic": 19, "four_phonon_percent_of_heat_carrying_phonons_scattering": 12, "tunnelling_percent_of_conductivity": 14}, "structure": {"cell": {"a": 9.285}, "sites": [["Sr", "8c", 0.1979, 0.1979, 0.1979], ["Pt", "12e", 0.3425, 0.5, 0], ["O", "12d", 0.3536, 0, 0], ["O", "24f", 0.0194, 0.3316, 0.7114]], "relaxed_in": "r²SCAN", "starting_structure": "a guess, made by putting other elements into another crystal's structure, and relaxing or resizing it with learned potentials"}, "ground_state": {"method": "r²SCAN", "program": "dft", "energy_above_hull_meV_per_atom": 0, "magnetic_order": "ferromagnetic", "kind_of_order_is_decided_in_this_method": false}, "notes_on_the_results": {"notes": ["Its phonons live so long that scattering by electrons, which is left out, may well dominate. So the conductivity may be several times too high, and fall too fast with temperature.", "The conductivity would be 12% higher without four-phonon scattering, and unchanged in the relaxation-time approximation.", "Our own correction for the longest sound waves, which phono3py's mesh samples poorly, gives 18% of the conductivity.", "The grains' walls are taken to scatter every phonon. The conductivity in grains includes 0.35 W/(m K) of tunnelling, which was calculated again with the walls' scattering added to the modes' widths.", "Tunnelling isn't calculated again for the mean values without four-phonon scattering and with one isotope of each element, but is held at 0.35 W/(m K).", "By the fitted force constants, the lowest optical mode at Γ is 79 cm⁻¹, with 98% of its kinetic energy on Sr; and the lowest mode of the waves that double the cell, at N, is 46 cm⁻¹, moving the atoms mostly across the wavevector, with 61% of its kinetic energy on Pt, 22% on Sr and 16% on O (11% on O2). A mode can be low because its atoms are heavy, so these shares needn't show which atom is held most loosely.", "A separate calculation of its harmonic spectrum, by frozen waves, found no imaginary mode at its own wavevectors.", "The remaining notes are on the crystal's structure and ground state.", "The magnetic order is undecided, since the lowest states are too close to rank with confidence.", "The ground state's Fermi level lies about 0.5 eV below a gap of about 1.7 eV, with 4 holes between them for every 28 atoms."]}, "run_times": {"this_property": ["Drawing of randomly displaced supercells: 2 s on 4 vCPUs (AMD EPYC).", "r²SCAN single point, 54 runs (spin-polarised): from 41 s (84 atoms, 12 k-points) to 7.6 min (140 atoms, 36 k-points) on 16 vCPUs (AMD EPYC), summing to 2.1 h.", "phono3py and FourPhonon, phonon Boltzmann transport with three-phonon scattering and randomly sampled four-phonon processes, after a fit of force constants to given forces (28 atoms, 125 three-phonon q-points): 2.1 min on 16 vCPUs (AMD EPYC).", "Together these used 34 vCPU-hours."]}}